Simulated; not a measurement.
{"formula": "InNb4O5F", "space_group": "P4/mmm", "property": "optical response and colour of a metal", "method": {"name": "r²SCAN", "program": "dft", "known_error": "In our tests on 21 metals, its reflectance near 633 nm missed the measured one by 4 percentage points in the median, but by 19 to 28 in copper, TiN and AuAl₂, and in an earlier test by 38 in VN."}, "notes": ["The spectrum is that of independent particles, without local fields or spin–orbit coupling. The free electrons' damping isn't calculated, but taken as 0.1 eV. The transitions between bands are smeared by 0.1 eV, and their lifetimes, which would smooth peaks and dips, are left out.", "A reflectance is a flat surface's at normal incidence, and the colour is that of its mirror reflection in daylight. They and ε are means over polarisations. The film is free-standing and has that mean ε, and the sunlight is AM1.5G. The sphere is far smaller than the wavelength, and a value for a range is a mean over photon energy. The dip is the lowest clear local minimum from 390 to 750 nm, and its place is only rough.", "Correlation, which makes the electrons of a narrow d band heavier, is left out, so the real plasma energies are probably lower.", "The lowest plasmon is taken as the first energy at which ε₁ rises through zero with an ε₂ under 2, or under 5 if that zero is sharp. The strongest peak of energy loss can lie far higher. Over 8 eV ε₁ often grazes zero, so the plasmon can be many eV wide, and another zero could have counted. Its energy hasn't been tested against measurement."], "structure": {"cell": {"a": 4.168, "c": 8.497}, "sites": [["In", "1a", 0, 0, 0], ["Nb", "2e", 0, 0.5, 0.5], ["Nb", "2h", 0.5, 0.5, 0.2632], ["O", "1b", 0, 0, 0.5], ["O", "4i", 0, 0.5, 0.2534], ["F", "1c", 0.5, 0.5, 0]], "relaxed_in": "r²SCAN", "starting_structure": "a calculated one, made by putting other elements into a structure from the Materials Project or the Crystallography Open Database and relaxing it with the learned potential PET-OMat"}, "values": {"unscreened_plasma_energy_of_free_electrons_eV": 2.53, "least_unscreened_plasma_energy_over_polarisations_eV": 0.77, "polarisation_of_plasmon_and_onset": "across c", "lowest_plasmon_eV": 12.6, "interband_onset_eV": null, "reflectance_percent": {"450 nm": 29, "550 nm": 44, "633 nm": 43, "650 nm": 43}, "permittivity_at_633_nm": {"ε1": 10, "ε2": 14}, "dip_in_reflectance": {"wavelength_nm": 470, "reflectance_percent": 25}, "interband_ε2": {"0.5 eV": 5.1, "0.75 eV": 3.1, "1 eV": 2.7, "1.25 eV": 4.1, "1.5 eV": 7.8, "2 eV": 14, "3 eV": 10, "5 eV": 8.1}, "colour_CIELAB": {"L*": 71, "a*": -3, "b*": 17, "C*": 17}, "sunlight_absorbed_by_an_opaque_piece_percent": 62, "daylight_through_a_10_nm_film_percent": 35, "width_of_hyperbolic_range_eV": 0.34, "absorption_of_a_small_sphere_in_water_um2_per_um3": {"400 to 700 nm": 13, "700 to 1350 nm": 3.1}, "mean_interband_ε2_from_800_to_2500_nm": 4.2}, "ground_state": {"method": "r²SCAN", "program": "dft", "energy_above_hull_meV_per_atom": 74, "magnetic_order": "none"}, "notes_on_the_results": {"notes": ["The free electrons' plasma energy is 2.53 eV (3.0 across c and 0.8 along c). The plasmon is given for light polarised across c, where the crystal conducts best. That polarisation's ε₁ first rises through zero at 0.81 eV, but with an ε₂ of 5.7 that is too damped to count as a plasmon. The lowest zero that is sharp, or has little loss, is the plasmon at 12.60 eV. By axis, the lowest plasmons are: none under 8 eV (a zero at 0.81 eV is too damped) across c and 7.94 eV (a zero at 0.19 eV is too damped) along c.", "Up to 8 eV, the mean ε₂ of the transitions between bands has local peaks of 15 at 2.1 eV, 13 at 3.2 eV, 8.8 at 4.2 eV and 9.3 at 5.6 eV. For light polarised across c, the ε₂ of the transitions between bands is already over 1 at 0.3 eV, the lowest energy that is looked at, so no onset is given. A clear window, in which it stays under 1 just above the plasmon, is looked for only where the plasmon lies under 5 eV.", "At 633 nm, depending on the polarisation, it reflects 45% across c and 41% along c, a contrast of 4 points.", "Between 0.5 and 5 eV, a small sphere of it in water absorbs with its most prominent peak at 2.52 eV, where its cross-section for each volume is 24 μm² per μm³ and ε is 0.50 + 6.5i for the polarisation that absorbs most. By 5 eV that cross-section has risen further, to 36. The sphere's plasmon needs ε₁ near −3.5 and a small ε₂.", "From 0.3 eV, the lowest energy that is looked at, to 0.64 eV the crystal is hyperbolic: ε₁ is negative for one polarisation and positive for another, and in both larger in size than ε₂. The loss matters least at 0.31 eV, where ε is −69 + 38i across c and 6.8 + 2.1i along c. Its upper end is set by the negative ε₁, and just beyond it ε is −8.2 + 8.3i across c."]}, "run_times": {"this_property": ["r²SCAN single point with independent-particle optics (11 atoms, 432 k-points, 67 empty bands, k·p interpolation between the k-points): 26 min on 4 vCPUs (AMD EPYC)."]}}